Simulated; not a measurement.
{"material": "amorphous SiO₂/largely crystalline HfO₂ with an oxide layer of 50% Al and 50% Lu", "family": "dipole layers between amorphous silica and largely crystalline hafnia", "design": {"dopant": "Al", "codopant": "Lu", "share": 50}, "added_cations_1e14_per_cm2": {"Al": 3.63, "Lu": 3.63}, "method": "Learned potentials made this structure. NEP89 quenched the two films, and PET-MAD relaxed them, and then, with every mass set to 25 u, melted the middle of the stack at 5000 K, held it at 3200 K for 4.5 ps, cooled it to 1400 K in 9 ps and then to 100 K, and relaxed it. r²SCAN at 500 eV (PAW, Γ point, dipole correction) then relaxed it for up to 12 steps, towards 0.12 eV/Å. Atoms tagged 0 stayed where the potentials put them, and those tagged 2 moved as one body. The undoped stacks' and crystalline oxides' values were calculated beforehand in the DFT code, with the same PAW files. A threshold shift is the vacuum step of a blank, which is the same stack with a layer of HfO₂, less this stack's.", "check_against_measurements": "This method missed its check: for six elements, differences between mean shifts were 0.32 V off, where 0.25 was allowed and predicting no change gives 0.44. That supports a large change's direction, and not its size. The other quantities are unchecked. Measured with Al alone, in other stacks: +40 mV for each 10¹⁴/cm² (Suarez-Segovia et al., IEEE Electron Device Letters), and +0.12 V for 0.56 nm of its oxide (Zheng et al., IEEE Transactions on Electron Devices, 2022). No measured shift was compared for Lu.", "limits": "There is no silicon channel, gate metal or fixed charge, and the layer was put at the interface by hand. The potentials have no explicit long-range electrostatics. PET-MAD's energies favour large dipoles more than r²SCAN's do, so it probably exaggerates differences between layers. The slab's free faces can set its gap. The melt's height is fixed by an assumed volume for each oxide, which the added thickness mostly repeats.", "note": "This is one small glass. Its step scatters from glass to glass by 0.6 to 1.2 V, depending on the layer, so only the mean of many is a prediction. A state's shares are as the DFT code divides it among the atoms, and another division would give other shares.", "zero_of_the_shifts": "The blank only adds HfO₂ to HfO₂, which should shift nothing, yet its vacuum step lies 0.26 ± 0.05 V from that of the stack with no layer, for an unknown cause. So the zero of these shifts is unsure by about that much, and those from the blank were mostly more negative than the measured ones. This layer's mean shift is negative from the blank and positive from the stack with no layer, so the calculation doesn't show which way it moves a threshold.", "threshold_shift_of_all_cells_V": {"mean": -0.135, "standard_error": 0.084, "cells": 128, "mean_from_the_stack_with_no_layer": 0.13}, "r2SCAN": {"vacuum_step_hafnia_less_silica_eV": -1.582, "slab_gap_eV": 4.375, "highest_filled_state_shares": {"O": 0.95, "Si": 0.01, "Hf": 0.01, "Lu": 0.02, "Al": 0.01}, "lowest_empty_state_shares": {"O": 0.41, "Si": 0.0, "Hf": 0.58, "Lu": 0.01, "Al": 0.0}, "threshold_shift_V": -0.098, "largest_force_left_eV_per_angstrom": 0.117, "dopants": {"Al": {"effective_coordination_number": 4.2, "oxygen_bond_angstrom": 1.787, "share_of_its_oxygens_on_Si": 0.31, "share_of_its_oxygens_on_Hf": 0.62}, "Lu": {"effective_coordination_number": 5.02, "oxygen_bond_angstrom": 2.225, "share_of_its_oxygens_on_Si": 0.47, "share_of_its_oxygens_on_Hf": 0.47}}, "Si_O_Si_bridges": 41, "oxygens_on_one_Si": 14, "O_O_bonds": 0}, "structure_from_the_learned_potentials": {"cell_angstrom": [10.5, 10.5, 29.0], "elements": "O O Si O O Si O Si Si O O O Si O O O O O O O O O O Si O O O O O Si Si O Si Si O O O O Si O O O O Si Si O Si Si Si O O Si Si O Si O O O Si O O O Si O Si O O Si O O O Si O O Hf O O O Hf O Hf O O O O O O Hf O O Hf O O O O O Hf O Hf O Hf O Hf O Hf Hf O Hf Hf Hf O Hf O O Hf O O Hf O Hf O Hf O O O O O O O O Hf Hf O Hf O O O O Hf O Hf O O O O O O O Lu Lu O O O O Al Lu O Al Al O O Lu Al O", "tags": "10111001000001111011110001100110010111100010001010000010110100100001101012122121121112211211112112221122221222212121212211221221111211122221121211111111111111111111", "positions_angstrom": [[6.246, 6.534, 10.92], [4.267, 9.809, 8.91], [3.213, 0.907, 12.251], [9.932, 2.928, 12.935], [9.133, 4.265, 10.958], [1.011, 0.326, 6.862], [6.202, 9.382, 6.989], [8.57, 2.055, 13.155], [4.406, 6.244, 7.331], [1.91, 1.123, 5.761], [3.037, 5.492, 7.722], [6.726, 3.792, 5.302], [10.164, 8.204, 6.75], [1.163, 6.532, 10.07], [8.915, 0.488, 13.296], [1.965, 10.386, 12.657], [7.653, 2.293, 11.84], [7.624, 4.59, 7.72], [1.958, 9.147, 10.379], [6.41, 9.388, 14.554], [2.879, 2.17, 13.232], [3.085, 0.944, 10.602], [8.337, 10.475, 7.98], [10.288, 6.881, 9.291], [7.386, 8.302, 9.028], [1.998, 4.064, 9.486], [5.245, 4.802, 12.843], [5.408, 3.419, 7.583], [9.9, 5.67, 8.285], [1.336, 9.001, 11.868], [5.058, 10.279, 14.191], [10.489, 1.35, 7.568], [3.357, 1.663, 6.288], [2.034, 5.253, 10.605], [8.288, 2.269, 6.648], [1.188, 4.605, 11.826], [3.573, 5.707, 10.954], [4.573, 7.11, 13.022], [7.497, 7.584, 10.487], [9.252, 4.658, 5.798], [2.946, 2.609, 7.569], [0.332, 9.541, 6.136], [1.963, 7.783, 12.684], [2.288, 4.052, 7.897], [7.985, 3.82, 6.329], [8.599, 2.178, 9.284], [8.052, 3.134, 10.497], [4.647, 9.438, 7.368], [2.787, 10.226, 9.486], [0.233, 6.815, 6.115], [1.908, 10.267, 8.087], [6.268, 4.406, 8.573], [8.918, 1.454, 7.886], [4.84, 5.424, 5.965], [2.281, 2.74, 14.689], [10.433, 8.205, 8.364], [10.303, 9.16, 12.234], [6.639, 3.802, 10.007], [7.622, 9.087, 7.643], [9.031, 6.967, 10.354], [4.16, 0.255, 6.515], [5.475, 5.844, 8.54], [10.128, 4.433, 12.277], [4.175, 7.852, 7.121], [10.364, 5.351, 6.753], [8.543, 8.26, 6.59], [1.026, 4.237, 6.896], [4.956, 6.026, 11.81], [6.169, 4.284, 15.428], [4.233, 2.712, 5.371], [7.434, 8.631, 11.678], [5.255, 3.833, 5.987], [5.264, 2.506, 17.748], [6.776, 0.764, 23.638], [1.384, 6.13, 19.466], [6.779, 4.263, 23.648], [1.524, 0.762, 23.639], [8.291, 0.58, 19.69], [2.82, 9.504, 23.27], [6.549, 9.569, 17.864], [7.451, 5.577, 19.753], [9.546, 2.512, 21.879], [5.601, 0.605, 19.929], [2.822, 8.348, 18.842], [2.174, 4.348, 14.635], [9.217, 7.764, 23.691], [6.824, 6.01, 21.686], [4.729, 5.565, 14.662], [4.64, 8.422, 16.998], [6.82, 9.514, 21.681], [4.634, 4.461, 18.432], [8.111, 8.012, 16.324], [5.69, 4.301, 20.1], [6.045, 6.865, 15.349], [6.825, 2.52, 21.684], [6.534, 5.47, 17.98], [3.168, 7.013, 17.169], [1.572, 6.008, 21.686], [2.822, 2.508, 23.272], [6.776, 7.765, 23.64], [7.181, 2.116, 19.437], [8.242, 7.416, 19.515], [8.072, 9.51, 23.265], [4.292, 9.506, 21.879], [0.158, 0.762, 22.165], [8.073, 2.51, 23.269], [9.554, 4.568, 16.059], [8.073, 6.011, 23.272], [2.821, 6.006, 23.274], [0.158, 7.761, 22.166], [3.966, 7.758, 23.697], [1.225, 9.519, 19.303], [3.97, 4.256, 23.698], [7.842, 2.312, 17.369], [5.407, 7.758, 22.169], [8.282, 3.827, 19.671], [4.295, 6.008, 21.886], [6.416, 2.423, 15.943], [1.524, 7.758, 23.642], [0.161, 4.261, 22.169], [5.568, 8.169, 19.986], [4.618, 9.509, 18.786], [9.217, 0.758, 23.69], [9.544, 9.512, 21.873], [0.826, 2.018, 14.978], [3.965, 0.753, 23.692], [1.575, 2.518, 21.685], [0.582, 0.782, 20.068], [0.354, 2.438, 17.805], [3.004, 3.127, 18.737], [9.662, 2.428, 16.295], [5.412, 4.26, 22.173], [3.331, 5.864, 19.059], [1.231, 2.59, 19.503], [2.879, 6.879, 15.123], [4.297, 2.51, 21.885], [1.571, 9.509, 21.683], [9.22, 4.259, 23.692], [5.406, 0.758, 22.167], [0.512, 4.397, 19.982], [7.444, 9.224, 19.672], [1.528, 4.26, 23.647], [3.043, 0.387, 18.393], [9.545, 6.011, 21.882], [9.488, 0.376, 15.971], [0.003, 9.237, 17.885], [8.018, 2.453, 14.641], [1.234, 6.377, 17.429], [8.409, 8.918, 13.377], [0.317, 0.038, 14.192], [3.732, 9.441, 14.561], [10.311, 8.583, 14.944], [5.318, 1.054, 15.139], [4.69, 0.321, 12.666], [6.341, 8.504, 16.221], [7.686, 5.734, 16.216], [3.174, 2.297, 15.959], [3.543, 1.864, 17.579], [3.252, 7.971, 13.789], [9.855, 5.572, 13.381], [0.458, 7.769, 20.081], [0.65, 5.787, 15.088], [9.532, 9.142, 16.452], [4.1, 5.299, 16.675]]}, "structure_after_r2SCAN": {"cell_angstrom": [10.5, 10.5, 29.0], "elements": "O O Si O O Si O Si Si O O O Si O O O O O O O O O O Si O O O O O Si Si O Si Si O O O O Si O O O O Si Si O Si Si Si O O Si Si O Si O O O Si O O O Si O Si O O Si O O O Si O O Hf O O O Hf O Hf O O O O O O Hf O O Hf O O O O O Hf O Hf O Hf O Hf O Hf Hf O Hf Hf Hf O Hf O O Hf O O Hf O Hf O Hf O O O O O O O O Hf Hf O Hf O O O O Hf O Hf O O O O O O O Lu Lu O O O O Al Lu O Al Al O O Lu Al O", "tags": "10111001000001111011110001100110010111100010001010000010110100100001101012122121121112211211112112221122221222212121212211221221111211122221121211111111111111111111", "positions_angstrom": [[6.355, 6.445, 10.784], [4.267, 9.809, 8.91], [3.431, 0.714, 12.109], [10.19, 2.81, 12.683], [9.079, 4.296, 10.998], [1.011, 0.326, 6.862], [6.202, 9.382, 6.989], [8.923, 1.832, 12.969], [4.406, 6.244, 7.331], [1.91, 1.123, 5.761], [3.037, 5.492, 7.722], [6.726, 3.792, 5.302], [10.164, 8.204, 6.75], [1.193, 6.556, 10.024], [9.3, 0.275, 13.049], [2.257, 10.119, 12.55], [7.812, 2.164, 11.824], [7.624, 4.59, 7.72], [2.082, 9.002, 10.265], [6.716, 9.215, 14.353], [3.154, 1.989, 13.051], [3.1, 0.897, 10.519], [8.337, 10.475, 7.98], [10.288, 6.881, 9.291], [7.386, 8.302, 9.028], [1.963, 4.063, 9.489], [5.357, 4.595, 12.538], [5.408, 3.419, 7.583], [9.9, 5.67, 8.285], [1.594, 8.738, 11.77], [5.364, 10.091, 13.954], [10.489, 1.35, 7.568], [3.357, 1.663, 6.288], [2.049, 5.277, 10.578], [8.288, 2.269, 6.648], [1.172, 4.773, 11.854], [3.622, 5.671, 10.833], [4.86, 6.956, 12.873], [7.532, 7.557, 10.453], [9.252, 4.658, 5.798], [2.946, 2.609, 7.569], [0.332, 9.541, 6.136], [2.303, 7.538, 12.534], [2.288, 4.052, 7.897], [7.985, 3.82, 6.329], [8.599, 2.178, 9.284], [8.059, 3.11, 10.509], [4.647, 9.438, 7.368], [2.797, 10.186, 9.441], [0.233, 6.815, 6.115], [1.908, 10.267, 8.087], [6.268, 4.406, 8.573], [8.918, 1.454, 7.886], [4.84, 5.424, 5.965], [2.553, 2.524, 14.497], [10.433, 8.205, 8.364], [10.573, 8.813, 12.202], [6.641, 3.756, 9.996], [7.622, 9.087, 7.643], [9.069, 6.964, 10.367], [4.16, 0.255, 6.515], [5.475, 5.844, 8.54], [10.135, 4.398, 12.273], [4.175, 7.852, 7.121], [10.364, 5.351, 6.753], [8.543, 8.26, 6.59], [1.026, 4.237, 6.896], [5.059, 5.896, 11.62], [6.611, 4.01, 14.997], [4.233, 2.712, 5.371], [7.47, 8.572, 11.675], [5.255, 3.833, 5.987], [5.663, 2.221, 17.382], [7.394, 0.431, 23.342], [1.95, 5.774, 19.216], [7.397, 3.93, 23.352], [2.142, 0.428, 23.342], [8.885, 0.275, 19.426], [3.438, 9.171, 22.973], [7.111, 9.233, 17.558], [7.99, 5.258, 19.372], [10.164, 2.178, 21.583], [6.199, 0.288, 19.626], [3.374, 8.049, 18.583], [2.468, 4.13, 14.487], [9.835, 7.43, 23.394], [7.442, 5.677, 21.39], [5.115, 5.338, 14.397], [5.155, 8.116, 16.743], [7.439, 9.18, 21.385], [5.181, 4.137, 18.118], [8.594, 7.755, 15.82], [6.266, 3.981, 19.777], [6.494, 6.612, 15.009], [7.443, 2.187, 21.388], [7.113, 5.099, 17.574], [3.691, 6.722, 16.957], [2.19, 5.674, 21.39], [3.441, 2.174, 22.976], [7.394, 7.432, 23.344], [7.779, 1.805, 19.187], [8.8, 7.1, 19.191], [8.69, 9.177, 22.969], [4.91, 9.173, 21.583], [0.776, 0.428, 21.869], [8.691, 2.176, 22.973], [10.07, 4.25, 15.962], [8.691, 5.677, 22.975], [3.439, 5.672, 22.978], [0.776, 7.427, 21.869], [4.584, 7.424, 23.4], [1.754, 9.188, 19.048], [4.589, 3.923, 23.402], [8.253, 2.011, 17.14], [6.025, 7.425, 21.872], [8.874, 3.542, 19.392], [4.913, 5.675, 21.59], [6.834, 2.189, 15.662], [2.142, 7.424, 23.345], [0.779, 3.928, 21.873], [6.15, 7.856, 19.688], [5.179, 9.205, 18.522], [9.835, 0.425, 23.394], [10.162, 9.178, 21.577], [1.095, 1.782, 14.701], [4.583, 0.419, 23.396], [2.193, 2.184, 21.389], [1.162, 0.442, 19.807], [0.877, 2.037, 17.557], [3.51, 2.84, 18.469], [10.085, 2.159, 16.137], [6.03, 3.927, 21.876], [3.893, 5.552, 18.784], [1.776, 2.254, 19.23], [3.296, 6.632, 14.952], [4.915, 2.177, 21.589], [2.189, 9.175, 21.386], [9.838, 3.926, 23.396], [6.024, 0.425, 21.87], [1.074, 4.056, 19.713], [8.036, 8.914, 19.356], [2.146, 3.927, 23.351], [3.575, 0.079, 18.132], [10.163, 5.677, 21.586], [9.878, 0.013, 15.776], [0.35, 8.94, 17.783], [8.507, 2.186, 14.507], [1.74, 6.079, 17.199], [8.662, 8.676, 13.254], [0.665, -0.273, 14.077], [4.061, 9.269, 14.436], [11.069, 8.201, 14.944], [5.68, 0.943, 14.767], [4.907, 0.07, 12.423], [6.802, 8.214, 15.929], [8.208, 5.396, 15.64], [3.438, 1.983, 15.723], [3.972, 1.566, 17.286], [3.555, 7.803, 13.672], [9.755, 5.394, 13.518], [1.046, 7.418, 19.812], [1.072, 5.673, 15.009], [10.035, 8.797, 16.264], [4.604, 5.009, 16.4]]}, "run_times": ["melt and quench of 2 cells with the learned potential PET-MAD, 64 runs (164 atoms): 1,995 to 9,779 s each on 4 vCPUs (AMD EPYC, Intel Xeon).", "r²SCAN relaxation, 128 runs (164 atoms): 112 to 1,323 s each on 16 vCPUs (AMD EPYC, Intel Xeon).", "HSE06 single point, 4 runs (164 atoms): 465 to 847 s each on 16 vCPUs (AMD EPYC, Intel Xeon)."]}